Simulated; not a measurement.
{"film": "amorphous In–Ga–Zn oxide (In:Ga:Zn = 5:1:6)", "defect": "an oxygen vacancy", "series": "Oxygen vacancies in amorphous In–Ga–Zn oxide (In:Ga:Zn = 5:1:6), from site to site", "method": "Plane-wave PAW DFT in our DFT code, at the one k-point (¼, ¼, ¼) and at the film's own fixed lattice. r²SCAN found the structures, with the middle of a smooth cutoff at 330 eV in the searches and then at 540 eV. HSE06, DD-PBE0 and HISS are single points at those structures, at 510 eV. DD-PBE0 has 1/ε∞ = 0.256 of exact exchange, by the film's calculated ε∞, and HISS is a double range-separated hybrid. An even number of electrons was relaxed without spin, and then tested for a lower magnetic state in r²SCAN, but in the hybrids only at saddles with a narrow gap. \"HSE06, relaxed\" is no single point, but has each structure converged again in HSE06. At each charge DFT relaxed starting structures about the site, and for a full shell that stayed there a learned potential proposed more. The lowest form at the site was taken, which needn't be the lowest in the cell. Where hops were searched, it then settled, step by step, into any lower minimum that it reaches with its electrons kept, either over less than 0.2 eV or, if that minimum is no hop away, by a way no higher than its lowest hop. Values are for the settled form unless they say otherwise. A vacancy lies at that O site of the perfect film which is left over when all O are matched to those by the least movement, so it can move while trapped electrons stay on some of the same metals. An ionised one often settles at another site, and its main level then includes that move. Annealing, which wasn't done, would let an ionised one find lower sites and the glass close up further about it, and so raise its levels. A formation energy has the Fermi level at the conduction edge, counts O from ½O₂ and H from ½H₂ at rest, and has Kumagai and Oba's correction for a charge's images. A level (q/q′) is the Fermi level at which those charges tie. Levels are counted from the same method's conduction edge in the perfect cell, with its atoms at rest, so a negative one is in the gap and a positive one in the band. That edge is at Γ, from a 2×2×2 mesh. Electrons that spread over more than a quarter of the atoms are the band's, and give no value. Atoms' shares and charges, lengths and harmonic wavenumbers are r²SCAN's. A free energy adds the ideal gas and three modes for each atom that comes or goes, and no other change in the film's vibrations or edges. To see whether the glass itself had relaxed, each full shell's form was undone, with any missing O put back in the best of up to 25 holes. A form one hop away wasn't, and may include such a gain. It's the end of one of the lowest few hops, and others may end lower. In, Ga and Zn count as bonded to O within 2.65, 2.35 and 2.5 Å, and to H within 2.45, 2.2 and 2.25. A bond to O is broken or made if it passes that by 0.15 Å on both sides. Coordinates are in Å from the O, the vacant site, the H or the middle of two H.", "film's_making": "The film is modelled by 7 cubic, periodic and stoichiometric cells of 162 atoms, with no surface and no hydrogen of their own. A learned potential cooled each from a melt, at 10 K/ps from 1,900 to 700 K, at no pressure. 1 more of this film's cells was dropped for beginning to crystallise. r²SCAN relaxed the cells to zero pressure, though a cube keeps a shear stress of about 1 GPa, and aged them: it put a vacancy (neutral, and +2) or a proton at each O, or a hydride beside each metal atom, relaxed, undid that and relaxed again, and kept any form that was over 0.04 eV lower with no O–O or metal–metal bond. A wider search can still find lower ones. A sputtered or ALD film isn't made so, and its structure may differ.", "known_errors": "At 34 sites r²SCAN's search was repeated with twice the effort and another seed. Of their 60 forms, 49 kept their energy within 0.05 eV. Seven came out lower, by up to 0.4 eV (about 30% of r²SCAN's gap), and four higher, by up to 0.75. Forms in five compositions were relaxed again in cells eight times as large, in r²SCAN at the lower cutoff and with no new search. Some bare vacancies then gave their electrons to the band, and fell by 0.4 to 1.5 eV (30% of r²SCAN's gap or more), so the small cell can hold forms that a film wouldn't. They were all three neutral ones whose filled level lay within 0.3 eV of the conduction edge, three of 13 from there to 0.7, and seven of nine at +1 within 0.6, but none of 13 deeper forms. With electrons kept at the defect, 39 levels moved by 0.05 eV (root mean square; 4% of that gap), and 81 formation energies by 0.06, but 20 others, in which more than five atoms move over 0.5 Å, by 0.18 (15%). At the same structures, 16 r²SCAN levels differed in VASP by 0.04 eV, and 40 formation energies by 0.07 (root mean squares; 3 and 5% of the gap). From each method's conduction edge, 29 levels lay on average 0.57 eV higher in r²SCAN than in the RPA with G₀W₀'s edge, and 0.40 higher in HSE06 (19 and 14% of G₀W₀'s gap). DD-PBE0's and HISS's differed from the RPA's by 2 and 5% of it (root mean squares), though their gaps are 17% wider. Where the ionised vacancy barely stays at its site, how far it settles depends on the search. ", "lab_check": "We found no measured thermodynamic level or formation energy of this defect in an amorphous film, so those and their trends with composition are unchecked. In crystalline ZnO, each method makes the vacancy deep, with no stable +1 charge, as is observed. Its filled level's depth there was 32% (1.0 eV) less than its absorption peak's energy in HSE06, which misses our bar of 0.8 eV, and 9 to 11% less in DD-PBE0 and HISS. With no bar set, 53 neutral vacancies' filled levels in amorphous InGaZnO₄ were compared with the mean optical depths of states in two sorts of transistor, which were put down to vacancies only by comparison with DFT. On average HSE06's were 17 and 31% too shallow, DD-PBE0's 36 and 13% too deep, and HISS's within 15%. HSE06's gap of amorphous InGaZnO₄ is 21% under measured ones, and DD-PBE0's and HISS's are 8 to 9% over.", "cell": {"atoms": "In30 Ga6 Zn36 O90", "side_Å": 12.78, "film's_density_g/cm³": 6.14}, "site": "cell 5, site 156 (Zn4), an O that was chosen at random, apart from its cell's others", "that_O_in_the_perfect_film": {"its_metals_(and_how_many_O_each_has)": "Zn at 1.95 Å (4 O), Zn at 2.01 Å (5 O), Zn at 2.04 Å (4 O), Zn at 2.07 Å (4 O)", "Bader_charge_e": -1.29, "electron's_potential_energy_over_the_mean_at_O_eV": 0.22, "atoms_within_3.5_Å_xyz": "O 0.00 0.00 0.00; Zn -0.82 0.26 1.75; Zn 0.02 1.65 -1.15; Zn -0.61 -1.76 -0.82; Zn 1.59 -1.17 0.61; Zn -2.84 0.07 -0.66; O 0.86 -2.86 -0.13; O 0.11 -1.49 -2.63; O 2.91 -0.61 -0.69; O -2.80 0.28 1.27; O 2.11 2.08 -0.90; O -2.06 1.65 -1.62; O -2.40 -2.06 -0.15; O -1.33 -1.43 2.66; O 1.75 -1.38 2.49; In 1.96 -0.40 -2.69; O -0.44 3.38 -0.12; O -0.12 1.41 3.13; O 0.51 1.15 -3.23"}, "cell's_gap_eV": {"r²SCAN": 1.11, "HSE06": 2.16, "DD-PBE0": 2.91, "HISS": 3.03, "HSE06, relaxed": 2.22}, "calculated_static_permittivity_in_the_correction": 13.6, "charges": [{"charge": "+2", "starting_structures": "30, of which 2 went to another place or bonding", "film's_change": {"furthest_move": "Zn by 0.99 Å", "move_over_0.5_Å": "4 Zn and 1 O", "bonds_broken": "1 Zn–O", "bonds_made": "1 Ga–O and 2 Zn–O"}, "atoms_within_3.5_Å_xyz": "Zn 0.15 2.00 -1.55; Zn -1.15 0.37 2.26; Zn -0.68 -2.24 -1.08; O -1.76 1.44 -1.51; Zn -2.81 0.00 -0.67; O 0.08 -1.35 -2.58; Zn 2.17 -1.96 0.79; O 2.07 2.03 -0.89; O 2.89 -0.75 -0.57; O -2.78 0.33 1.29; O -2.35 -2.00 -0.12; O 0.85 -2.97 -0.21; O 1.69 -1.37 2.52; In 1.98 -0.47 -2.72; O -1.43 -1.45 2.76; O -0.40 3.43 -0.25", "formation_energy_eV": {"r²SCAN": 2.69, "HSE06": 2.92, "DD-PBE0": 3.59, "HISS": 3.91, "HSE06, relaxed": 2.95}, "of_which_the_images'_correction_in_r²SCAN_eV": 0.38, "a_lower_form_one_hop_away": {"hop": "the vacancy moves", "barrier_in_r²SCAN_eV": 0.31, "formation_energy_eV": {"r²SCAN": 2.2, "HSE06": 2.36, "DD-PBE0": 3.03, "HISS": 3.37, "HSE06, relaxed": 2.4}}}, {"charge": "+1", "starting_structures": "5, of which 5 gave electrons to the conduction band", "no_form": "r²SCAN found none here, and the hybrids weren't tried."}, {"charge": "0", "starting_structures": "39, of which 12 gave electrons to the conduction band", "trapped_electrons": {"of_the_highest_filled_level": "Zn with 3 O has 15% (and gains 0.45 e), Zn with 3 O has 15% (and gains 0.40 e), Zn with 3 O has 13% (and gains 0.34 e)", "closest_of_those_metals": "Zn–Zn at 2.60 Å, against 3.33 in the perfect film"}, "film's_change": {"furthest_move": "Zn by 1.16 Å", "move_over_0.5_Å": "3 Zn", "bonds_broken": "1 Zn–O", "bonds_made": "1 Zn–O"}, "atoms_within_3.5_Å_xyz": "Zn -0.37 -1.40 -0.46; Zn -0.08 1.43 -0.62; Zn -0.68 0.20 1.59; O 0.09 -1.46 -2.42; O 2.01 1.95 -0.86; Zn -2.87 0.04 -0.66; O -1.97 1.57 -1.59; O 0.85 -2.88 -0.06; O -2.26 -2.01 -0.14; O -2.77 0.28 1.28; O 2.93 -0.78 -0.51; O -1.25 -1.39 2.61; Zn 2.33 -2.04 0.90; In 1.93 -0.39 -2.61; O -0.09 1.35 3.05; O -0.50 3.32 0.02", "trapped_electrons'_Kohn–Sham_level_eV": {"r²SCAN": -0.58, "HSE06": -1.16, "DD-PBE0": -1.86, "HISS": -1.65, "HSE06, relaxed": -1.17}, "formation_energy_eV": {"r²SCAN": 3.92, "HSE06": 3.8, "DD-PBE0": 3.83, "HISS": 4.35, "HSE06, relaxed": 3.79}}], "level_(+2/0)_from_the_conduction_edge_eV": {"r²SCAN": 0.61, "HSE06": 0.44, "DD-PBE0": 0.12, "HISS": 0.22, "HSE06, relaxed": 0.42}, "that_level_with_the_lower_forms_one_hop_away_eV": {"r²SCAN": 0.86, "HSE06": 0.72, "DD-PBE0": 0.4, "HISS": 0.49, "HSE06, relaxed": 0.69}, "stable_charge_at_the_conduction_edge,_before_any_hop": {"r²SCAN": "+2", "HSE06": "+2", "DD-PBE0": "+2", "HISS": "+2", "HSE06, relaxed": "+2"}, "those_methods_agree_on_it": true, "notes": ["At charge 0, r²SCAN's search found a way under 0.2 eV high on which it gives electrons to the conduction band."], "note_on_the_runs": "A run of rough relaxations has up to four, with the time of all and the steps of the longest.", "run_times": ["rough r²SCAN relaxations of a search, in our DFT code, 36 runs (161 to 162 atoms): 46 to 489 s each on 8 vCPUs (AMD EPYC, Intel Xeon).", "relaxations with a learned potential, and not DFT, 2 runs (161 atoms): 6 s each on one shared H100.", "r²SCAN relaxation and single point, in our DFT code, 3 runs (161 to 162 atoms): 150 to 160 s each on 8 vCPUs (AMD EPYC).", "single points in HSE06, DD-PBE0, HISS, with the search for lower states, in our DFT code, 3 runs (161 to 162 atoms): 43 to 49 s each on one H200.", "HSE06 relaxation and single point, in our DFT code, 3 runs (161 to 162 atoms): 21 to 26 s each on one H200.", "rough r²SCAN relaxations of a search, in our DFT code, 2 runs (161 atoms): 226 to 368 s each on 4 vCPUs (AMD EPYC, Intel Xeon).", "the molecule O₂ in each method, in our DFT code (2 atoms): 66 s on one H200.", "r²SCAN force constants by finite differences, in our DFT code (162 atoms): 156 s on 8 vCPUs (AMD EPYC).", "r²SCAN relaxation and single point, in our DFT code (162 atoms): 17 s on one H200.", "single points in r²SCAN, HSE06, DD-PBE0, HISS, with the search for lower states, in our DFT code (162 atoms): 128 s on one H200.", "single points in HSE06, with the search for lower states, in our DFT code (162 atoms): 34 s on one H200."]}